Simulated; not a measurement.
{"formula": "Pd9InBi2", "space_group": "P4/mmm", "property": "electric field gradients and quadrupole couplings", "method": {"name": "r²SCAN", "program": "our DFT code", "known_error": "In our tests on 74 crystals, 83 quadrupole couplings of various elements lay typically 10% from the measured ones, and within 25% four times in five, though small ones can be far off."}, "notes": ["The gradients are for atoms at rest. Vzz is the tensor's principal value of largest size. A coupling is the size of eQVzz/h, for the isotope's tabulated quadrupole moment Q (Stone, IAEA, INDC(NDS)-0833, 2021, and for Bi arXiv:2503.19488). A site's number counts its element's sites in the structure's order. The gradients are calculated with harder PAW data than usual, which can change the gradients at elements other than Bi by about a tenth.", "Spin–orbit coupling is left out, which can move the gradients at and beside In and Bi. In our tests it moved some heavy elements' by next to nothing, and Bi's in Bi₂Se₃ by over half.", "At Pd1, Pd2, Pd3 and Pd4, a coarser mesh of k-points may change the gradient by up to a quarter, or by 0.04 × 10²¹ V/m² where it is small."], "caution": "Some of these results are doubtful; see the notes after them.", "values": {"sites": {"Pd1": {"Vzz_1e21_V_per_m2": -5.01, "asymmetry": 0.0, "isotope": "105Pd", "quadrupole_coupling_size_MHz": 79.9, "highest_NQR_line_MHz": 24.0}, "Pd2": {"Vzz_1e21_V_per_m2": -7.91, "asymmetry": 0.06, "isotope": "105Pd", "quadrupole_coupling_size_MHz": 126, "highest_NQR_line_MHz": 37.9}, "Pd3": {"Vzz_1e21_V_per_m2": -8.66, "asymmetry": 0.0, "isotope": "105Pd", "quadrupole_coupling_size_MHz": 138, "highest_NQR_line_MHz": 41.5}, "Pd4": {"Vzz_1e21_V_per_m2": -7.32, "asymmetry": 0.11, "isotope": "105Pd", "quadrupole_coupling_size_MHz": 117, "highest_NQR_line_MHz": 35.0}, "In": {"Vzz_1e21_V_per_m2": 0.0}, "Bi": {"Vzz_1e21_V_per_m2": 4.11, "asymmetry": 0.0, "Vzz_axis": "along c", "isotope": "209Bi", "quadrupole_coupling_size_MHz": 41.9, "highest_NQR_line_MHz": 6.98}}}, "structure": {"cell": {"a": 4.071, "c": 12.155}, "sites": [["Pd", "1a", 0, 0, 0], ["Pd", "2e", 0, 0.5, 0.5], ["Pd", "2g", 0, 0, 0.3337], ["Pd", "4i", 0, 0.5, 0.1611], ["In", "1c", 0.5, 0.5, 0], ["Bi", "2h", 0.5, 0.5, 0.3266]], "relaxed_in": "r²SCAN", "starting_structure": "a calculated one from the Alexandria database"}, "ground_state": {"method": "r²SCAN", "program": "our DFT code", "energy_above_hull_meV_per_atom": 4, "magnetic_order": "none"}, "notes_on_the_results": {"notes": ["By Löwdin's projections, Bi's p orbital along the axis of Vzz holds 0.98 electrons, and the two across it 1.00 each on average. These counts move charge from anions to cations, so they compare only between sites with like neighbours, and to about 0.03 electron. In our tests an imbalance of under 0.2 electron followed the gradient poorly.", "At In, Vzz is under 0.005 in size, and is counted as zero.", "The gradient at Pd1, Pd2, Pd3 and Pd4 is what is left of large parts that cancel. In our repeats of gradients over 0.3 × 10²¹ V/m² that passed our other checks, our DFT code's and VASP's sizes differed by over a quarter at 3 of 36 sites of Pd and 12 of 55 of Pt.", "The remaining notes are on the crystal's structure and ground state.", "Spin–orbit coupling takes the ground state's density of states at the Fermi level from 0.31 to 0.39 per eV per atom."]}, "run_times": {"this_property": ["Our DFT code, r²SCAN single point with electric field gradients (12 atoms, 968 k-points, 800 eV cutoff): 35 s on 16 vCPUs (AMD EPYC).", "Our DFT code, r²SCAN single point with electric field gradients (12 atoms, 432 k-points, 800 eV cutoff): 55 s on 4 vCPUs (AMD EPYC).", "Our DFT code, r²SCAN single point (12 atoms, 432 k-points): 32 s on 4 vCPUs (AMD EPYC).", "Together these used 15 vCPU-minutes."]}}